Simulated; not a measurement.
{"formula": "Ag3GeP7", "space_group": "P2_1/m", "property": "band gap under pressure", "method": {"name": "r²SCAN, from cells of slightly less and more volume with the shape and atoms relaxed, at 0 K", "program": "dft", "known_error": "In our tests of r²SCAN on nine mostly stiff crystals without moments, the gap's dE/d ln V was on average 1.0 eV from the measured one and its dE/dP 7 meV per GPa, though a soft crystal's error per GPa can be many times that."}, "caution": "Some of these results are doubtful; see the notes after them.", "values": {"gap_slope_with_pressure_meV_per_GPa": -10.5, "gap_slope_with_log_volume_eV": 0.79, "least_direct_gap_slope_with_log_volume_eV": 0.74, "hydrostatic_bulk_modulus_GPa": 75.5}, "structure": {"cell": {"a": 6.26, "b": 11.015, "c": 6.412, "beta": 107.21}, "sites": [["Ag", "2e", 0.0788, 0.25, 0.3205], ["Ag", "4f", 0.3053, 0.6101, 0.6877], ["Ge", "2e", 0.6939, 0.25, 0.9498], ["P", "2e", 0.2939, 0.25, 0.7308], ["P", "4f", 0.1701, 0.0814, 0.8396], ["P", "4f", 0.1969, 0.5993, 0.279], ["P", "4f", 0.2811, 0.0834, 0.1962]], "relaxed_in": "r²SCAN", "starting_structure": "a guess, made by putting other elements into another crystal's structure, and relaxing or resizing it with learned potentials"}, "ground_state": {"method": "r²SCAN", "program": "dft", "energy_above_hull_meV_per_atom": 0, "band_gap_eV": 0.38, "magnetic_order": "none"}, "notes_on_the_results": {"notes": ["With 1% less and more volume (steps of 0.01 in ln V), and the shape and atoms relaxed, the pressure changes by +0.78 and −0.73 GPa, which is a bulk modulus of 75.5 GPa. Each 1% of volume changes a by 0.31%, b by 0.33% and c by 0.38%, and the angles too.", "The r²SCAN gap changes by −8 meV when squeezed and by +8 meV when stretched, so dE/d ln V is 0.79 eV and dE/dP is −10.5 meV per GPa.", "The least direct gap changes by −7 meV when squeezed and by +7 meV when stretched, so its dE/d ln V is 0.74 eV and its dE/dP is −9.8 meV per GPa.", "A slope of under 1 eV in the volume is within the method's error, so even its sign is unsure.", "The remaining notes are on the crystal's structure and ground state.", "In r²SCAN, a gap as narrow as this crystal's is often half the real one, or less."]}, "run_times": {"this_property": ["r²SCAN relaxation in a fixed cell, 7 runs (22 atoms, 108 k-points): from 17 s (1 step) to 46 s (5 steps) on 16 vCPUs (AMD EPYC), summing to 4.0 min.", "r²SCAN single point with band energies, 3 runs (22 atoms, bands at 40 k-points): from 10 s (63 k-points) to 16 s (48 k-points) on 16 vCPUs (AMD EPYC), summing to 37 s.", "Together these used 73 vCPU-minutes."]}}